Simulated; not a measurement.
{"film": "amorphous In–Ga–Zn oxide (In:Ga:Zn = 1:1:4)", "defect": "none", "method": "Plane-wave PAW DFT in VASP 6.6.1, with the potentials In_d, Ga_d_GW, Zn, O and H, at 450 eV, in a periodic amorphous cell of about 72 metal atoms, made self-consistent at the one k-point (¼, ¼, ¼). Each run begins with a rough one in PBEsol, which in a charged cell gives a BRMIX warning, as it starts from neutral atoms. Every run is a single point at a structure that r²SCAN relaxed in our DFT code, in a cell that a learned potential had quenched. r²SCAN and LAK are meta-GGAs, and HSE06 is a screened hybrid. A quadrupole coupling, as NMR sees it, is C_Q = eQV_zz/h, where V_zz is the largest principal value in size of the electric field gradient at the nucleus, with the atoms at rest and no spin. η is that tensor's asymmetry, from 0 to 1, and near 1 the sign of C_Q means little. Q is 2.85783 for ²H, −25.58 for ¹⁷O, 772 for ¹¹⁵In, 107 for ⁷¹Ga and 122 for ⁶⁷Zn, in mb (Pyykkö, Mol. Phys. 116, 1328, 2018), the last good to 8%. The cores are frozen, so their polarisation is left out. Semicore r²SCAN frees the s and p shells under the metals' d shells, with their _sv_GW potentials at 520 eV. In, Ga and Zn count as bonded to O within 2.65, 2.35 and 2.5 Å, and to H within 2.45, 2.2 and 2.25, and H to O within 1.3.", "film's_making": "The film is modelled by 6 cubic, periodic and stoichiometric cells of 156 atoms, with no surface and no hydrogen of their own. A learned potential cooled each from a melt, at 10 K/ps from 1,900 to 700 K, at no pressure. 2 more of this film's cells were dropped for beginning to crystallise. r²SCAN relaxed the cells to zero pressure, though a cube keeps a shear stress of about 1 GPa, and aged them: it put a vacancy (neutral, and +2) or a proton at each O, or a hydride beside each metal atom, relaxed, undid that and relaxed again, and kept any form that was over 0.04 eV lower with no O–O or metal–metal bond. A wider search can still find lower ones. A sputtered or ALD film isn't made so, and its structure may differ.", "known_errors": "Against PySCF's r²SCAN with all electrons in 11 small molecules, the gradients at In, Ga and Zn were on average 10 to 12% too small with the usual potentials, and 2 to 4% with semicore ones, which free the next s and p shells. With either they were about 4% too small at O, and 3% too large at H. In four cells of amorphous InGaZnO₄, semicore potentials raised In's by 10%, Ga's by 9% and Zn's by 4%. No value here is corrected for that. In five defects' cells with the usual potentials, a cutoff of 600 eV or four k-points moved an element's in r²SCAN by under 1% on average. No larger cell was tried, and no second code has repeated a film.", "lab_check": "Against seven measured couplings of Zn, Ga and O in crystalline oxides and hydroxides, r²SCAN's median miss was 20%, which misses our bar of 15%, LAK's 20% and HSE06's 18%. r²SCAN's were 20 to 26% too small at three Ga, 43% at the one Zn, and up to 17% too large at three O. With semicore potentials, which we tried afterwards, its median miss was 18%. We found none at In or H, or in a film.", "series": "Quadrupole couplings: perfect cells of amorphous In–Ga–Zn oxide (In:Ga:Zn = 1:1:4)", "cell": {"name": "cell 4", "atoms": "In12 Ga12 Zn48 O84", "side_Å": 12.52, "film's_density_g/cm³": 5.7}, "¹¹⁵In": {"columns": "the atom (and its neighbours), its shortest and longest bonds in Å, C_Q in MHz in r²SCAN, LAK, HSE06 and semicore r²SCAN, and η in r²SCAN", "rows": ["0 (5 O) 2.10 2.26 -176 -175 -188 -207 0.86", "1 (6 O) 2.06 2.34 -251 -249 -266 -273 0.73", "2 (6 O) 2.07 2.33 87 86 91 100 0.21", "3 (5 O) 2.06 2.53 209 207 220 233 0.57", "4 (6 O) 2.13 2.36 -194 -193 -205 -204 0.35", "5 (5 O) 2.06 2.15 201 199 209 220 0.53", "6 (5 O) 2.08 2.37 -235 -233 -249 -256 0.38", "7 (6 O) 2.16 2.36 184 179 195 204 0.16", "8 (6 O) 2.12 2.57 236 236 248 262 0.43", "9 (6 O) 2.08 2.36 -241 -240 -255 258 0.97", "10 (6 O) 2.11 2.27 113 113 118 121 0.73", "11 (5 O) 2.09 2.19 298 294 318 340 0.30"], "mean_size_of_C_Q_MHz": {"all": {"r²SCAN": 202, "LAK": 200, "HSE06": 214, "semicore r²SCAN": 223}, "the 5 with 5 O": {"r²SCAN": 224, "LAK": 222, "HSE06": 237, "semicore r²SCAN": 251}, "the 7 with 6 O": {"r²SCAN": 187, "LAK": 185, "HSE06": 197, "semicore r²SCAN": 203}}}, "⁷¹Ga": {"columns": "the atom (and its neighbours), its shortest and longest bonds in Å, C_Q in MHz in r²SCAN, LAK, HSE06 and semicore r²SCAN, and η in r²SCAN", "rows": ["12 (4 O) 1.79 1.90 14.3 14.4 15.0 15.5 0.99", "13 (4 O) 1.79 1.91 18.8 18.8 19.6 20.3 0.87", "14 (4 O) 1.81 1.84 -11.1 -11.1 -11.7 -12.7 0.61", "15 (4 O) 1.78 1.87 -16.9 -16.9 -17.7 -18.5 0.62", "16 (4 O) 1.82 1.88 8.7 8.8 9.2 9.9 0.08", "17 (4 O) 1.81 1.96 -24.0 -24.2 -25.2 -26.5 0.57", "18 (4 O) 1.82 1.88 13.3 13.2 13.8 14.3 0.58", "19 (4 O) 1.82 1.90 -18.7 -18.6 -19.5 -20.6 0.30", "20 (4 O) 1.79 1.86 13.2 13.2 13.8 14.4 0.56", "21 (4 O) 1.84 1.87 8.1 8.2 8.5 8.8 0.41", "22 (4 O) 1.83 1.88 -15.7 -15.7 -16.5 -17.8 0.39", "23 (4 O) 1.83 1.91 23.9 23.9 24.7 26.5 0.35"], "mean_size_of_C_Q_MHz": {"all": {"r²SCAN": 15.5, "LAK": 15.6, "HSE06": 16.3, "semicore r²SCAN": 17.2}}}, "⁶⁷Zn": {"columns": "the atom (and its neighbours), its shortest and longest bonds in Å, C_Q in MHz in r²SCAN, LAK, HSE06 and semicore r²SCAN, and η in r²SCAN", "rows": ["24 (4 O) 1.89 2.42 41.7 42.6 42.3 43.0 0.34", "25 (4 O) 1.93 2.07 22.5 23.0 23.0 23.4 0.28", "26 (5 O) 1.94 2.46 -23.4 -23.8 -24.4 -24.1 0.69", "27 (4 O) 1.90 2.07 -24.4 -24.8 -25.2 -25.2 0.82", "28 (4 O) 1.93 2.00 9.5 9.7 9.8 -9.9 0.97", "29 (4 O) 1.96 2.06 22.8 23.1 23.4 23.8 0.65", "30 (4 O) 1.95 2.09 -18.1 -18.4 -19.2 -19.0 0.71", "31 (4 O) 1.89 2.32 37.1 37.8 37.8 38.3 0.53", "32 (4 O) 1.91 2.00 22.6 23.0 22.9 24.1 0.47", "33 (4 O) 2.02 2.11 24.6 25.4 25.0 26.2 0.29", "34 (4 O) 1.92 1.99 -19.2 -19.4 -20.2 -20.7 0.23", "35 (4 O) 1.88 2.19 -31.7 -32.0 -33.1 -33.1 0.70", "36 (4 O) 1.91 2.13 23.3 23.7 23.8 23.7 0.44", "37 (4 O) 1.91 2.23 29.8 30.5 30.4 30.4 0.14", "38 (5 O) 1.97 2.36 26.7 27.3 27.2 27.3 0.63", "39 (4 O) 1.91 2.07 24.0 24.3 24.7 24.1 0.31", "40 (4 O) 1.92 2.01 10.7 10.8 10.7 11.4 0.75", "41 (4 O) 1.93 2.03 -13.1 -13.4 -13.6 -13.7 0.82", "42 (4 O) 1.90 2.05 18.5 18.7 18.9 19.4 0.68", "43 (5 O) 1.96 2.18 -18.3 -18.7 -18.8 -18.9 0.45", "44 (4 O) 1.92 2.03 21.0 21.5 21.5 21.8 0.65", "45 (4 O) 1.88 1.99 14.1 14.4 14.6 13.9 0.52", "46 (4 O) 1.93 2.06 -19.6 -19.8 -20.4 -20.8 0.61", "47 (4 O) 1.89 2.02 -13.2 -13.4 -13.9 -14.2 0.15", "48 (4 O) 1.94 2.11 19.6 20.0 20.1 20.0 0.29", "49 (4 O) 1.98 2.05 19.2 19.7 19.6 20.4 0.53", "50 (4 O) 1.92 2.06 -19.4 -19.6 -20.4 -20.3 0.18", "51 (4 O) 1.94 2.08 -13.2 -13.4 -13.6 -13.3 0.69", "52 (4 O) 1.95 2.07 -15.6 -15.8 -16.1 -16.7 0.96", "53 (4 O) 1.88 2.04 24.3 24.6 24.8 24.7 0.32", "54 (4 O) 1.95 2.04 19.9 20.2 20.2 21.0 0.55", "55 (5 O) 1.98 2.25 29.6 30.2 29.9 31.1 0.45", "56 (4 O) 1.92 2.08 20.8 21.2 21.4 21.0 0.80", "57 (4 O) 1.92 2.07 -19.9 -20.2 -20.9 -21.2 0.92", "58 (5 O) 1.95 2.48 9.5 9.7 9.5 11.2 0.90", "59 (4 O) 1.89 2.08 -21.4 -21.5 -22.3 -21.6 0.63", "60 (4 O) 1.97 2.00 22.6 23.0 22.8 23.1 0.78", "61 (4 O) 1.96 2.05 17.5 18.0 18.0 18.9 0.47", "62 (4 O) 1.86 2.11 -23.7 -23.9 -24.9 -23.9 0.79", "63 (4 O) 1.89 2.03 -21.4 -21.8 -22.4 -22.4 0.90", "64 (4 O) 1.94 2.15 -22.8 -23.3 -23.5 -24.3 0.99", "65 (4 O) 1.88 2.08 32.8 33.4 32.9 35.2 0.84", "66 (4 O) 1.90 2.01 -20.0 -20.2 -21.0 -21.6 0.41", "67 (5 O) 1.97 2.39 27.9 28.6 28.1 29.8 0.65", "68 (4 O) 1.92 2.00 -14.2 -14.4 -14.8 -14.3 0.66", "69 (4 O) 1.95 2.02 -19.5 -19.8 -20.2 -20.0 0.76", "70 (4 O) 1.96 2.05 24.8 25.3 24.9 26.8 0.45", "71 (4 O) 1.95 2.08 16.6 17.0 17.2 17.8 0.15"], "mean_size_of_C_Q_MHz": {"all": {"r²SCAN": 21.4, "LAK": 21.8, "HSE06": 22.0, "semicore r²SCAN": 22.3}, "the 42 with 4 O": {"r²SCAN": 21.2, "LAK": 21.6, "HSE06": 21.8, "semicore r²SCAN": 22.1}, "the 6 with 5 O": {"r²SCAN": 22.6, "LAK": 23.1, "HSE06": 23.0, "semicore r²SCAN": 23.7}}}, "¹⁷O": {"columns": "the atom (and its neighbours), its shortest and longest bonds in Å, C_Q in MHz in r²SCAN, LAK, HSE06 and semicore r²SCAN, and η in r²SCAN", "rows": ["72 (GaZn3) 1.86 2.06 -2.50 -2.34 -2.63 -2.51 0.70", "73 (InZn3) 1.92 2.19 -2.31 -2.27 -2.29 -2.29 0.45", "74 (GaZn2) 1.79 1.95 3.78 3.51 3.96 3.78 0.96", "75 (Ga2Zn) 1.84 2.02 3.72 3.45 3.88 3.72 0.29", "76 (In2GaZn) 1.90 2.36 -2.92 -2.86 -2.96 -2.92 0.34", "77 (InZn2) 1.86 2.08 4.73 4.31 5.03 4.74 0.30", "78 (GaZn3) 1.86 2.08 -2.87 -2.74 -3.00 -2.88 0.17", "79 (InGaZn2) 1.84 2.35 -2.15 -2.09 -2.27 -2.16 0.98", "80 (InZn3) 1.91 2.14 -3.62 -3.52 -3.73 -3.60 0.33", "81 (Zn4) 1.93 2.04 2.06 -1.88 2.21 2.05 0.91", "82 (In3Zn) 2.15 2.32 2.43 2.29 2.60 2.44 0.68", "83 (InGaZn) 1.79 2.09 4.28 4.01 4.48 4.28 0.84", "84 (InGaZn) 1.83 2.22 4.88 4.50 5.08 4.90 0.27", "85 (InGaZn) 1.86 2.14 4.78 4.47 4.98 4.78 0.38", "86 (InZn3) 1.89 2.48 3.77 3.53 3.97 3.77 0.56", "87 (Zn3) 1.88 1.99 4.16 3.90 4.26 4.16 0.25", "88 (InGa2) 1.83 2.18 4.87 4.54 5.04 4.88 0.63", "89 (In2Zn2) 1.97 2.34 -2.48 -2.42 -2.60 -2.48 0.98", "90 (In2GaZn) 1.82 2.57 3.60 3.38 3.76 3.60 0.61", "91 (Zn4) 1.98 2.05 2.06 2.05 2.07 2.05 0.51", "92 (Ga2Zn2) 1.87 2.08 -2.58 -2.47 -2.72 -2.60 0.61", "93 (GaZn3) 1.87 2.06 -3.36 -3.27 -3.48 -3.35 0.42", "94 (GaZn3) 1.90 2.08 -3.62 -3.48 -3.72 -3.61 0.36", "95 (GaZn2) 1.81 1.95 5.21 4.82 5.41 5.21 0.33", "96 (InGaZn2) 1.86 2.46 -3.05 -2.92 -3.12 -3.06 0.85", "97 (In2GaZn) 1.91 2.30 2.68 -2.59 2.81 2.70 0.97", "98 (GaZn3) 1.86 2.09 -3.18 -3.08 -3.27 -3.19 0.77", "99 (Zn4) 1.96 2.07 1.64 1.62 1.66 1.63 0.60", "100 (GaZn3) 1.86 2.36 2.62 2.45 2.72 2.63 0.81", "101 (Zn4) 1.98 2.00 1.78 1.73 1.81 1.76 0.92", "102 (InGaZn) 1.82 2.08 5.12 4.75 5.33 5.11 0.56", "103 (InZn3) 1.91 2.13 3.09 2.85 3.24 3.08 0.72", "104 (InZn3) 1.96 2.16 -2.22 -2.05 -2.37 -2.22 0.55", "105 (Zn4) 1.92 2.03 1.59 1.53 1.63 1.59 0.41", "106 (InZn3) 1.96 2.11 -2.27 -2.10 -2.42 -2.25 0.93", "107 (Zn4) 1.92 2.06 -2.14 -2.06 -2.22 -2.13 0.45", "108 (Zn4) 1.94 2.08 3.38 3.21 3.47 3.37 0.94", "109 (GaZn3) 1.90 2.15 -2.83 -2.74 -2.94 -2.84 0.19", "110 (InZn3) 1.98 2.27 -2.12 2.09 -2.11 -2.10 1.00", "111 (In2GaZn) 1.88 2.36 1.77 1.71 1.76 1.76 0.83", "112 (Zn4) 1.92 2.07 1.23 1.19 1.30 1.22 0.28", "113 (In2Zn2) 1.96 2.20 -2.43 -2.29 -2.62 -2.42 0.93", "114 (InZn3) 1.98 2.12 1.56 1.58 1.60 1.56 0.97", "115 (GaZn2) 1.78 1.93 4.85 4.53 5.01 4.85 0.85", "116 (InGaZn2) 1.87 2.33 2.82 -2.70 2.94 2.81 0.96", "117 (Zn4) 1.94 2.05 3.84 3.65 3.96 3.82 0.72", "118 (GaZn2) 1.82 1.92 5.23 4.78 5.45 5.24 0.56", "119 (Ga2Zn2) 1.87 2.25 2.49 2.29 2.61 2.49 0.91", "120 (In2Zn2) 1.99 2.18 -2.05 -1.93 2.17 -2.03 0.97", "121 (GaZn3) 1.91 2.13 3.04 2.89 3.13 3.03 0.05", "122 (InZn3) 1.95 2.12 1.26 1.20 1.32 1.25 0.23", "123 (InGaZn) 1.84 2.13 5.22 4.81 5.45 5.22 0.46", "124 (GaZn2) 1.84 1.94 1.75 1.57 1.90 1.76 0.57", "125 (InZn3) 1.88 2.13 -1.90 -1.78 -1.97 -1.89 0.65", "126 (InGaZn2) 1.87 2.19 -1.81 -1.75 -1.85 -1.82 0.68", "127 (In2Zn) 1.96 2.08 5.93 5.40 6.26 5.93 0.64", "128 (InZn3) 1.99 2.37 -2.85 -2.72 -2.95 -2.84 0.80", "129 (Zn4) 1.91 2.18 -1.07 -1.12 1.11 -1.08 0.92", "130 (InZn2) 1.90 2.07 4.75 4.33 4.99 4.75 0.53", "131 (GaZn2) 1.83 1.99 5.53 5.13 5.72 5.53 0.58", "132 (In3Zn) 2.05 2.16 2.37 2.24 2.52 2.36 0.69", "133 (Zn4) 1.89 2.08 2.08 1.91 2.15 2.08 0.07", "134 (InGaZn2) 1.84 2.11 -1.58 -1.47 -1.73 -1.60 0.70", "135 (InGaZn2) 1.82 2.53 -3.56 -3.32 -3.76 -3.57 0.88", "136 (InZn3) 1.96 2.11 2.02 1.93 2.10 2.02 0.40", "137 (InZn3) 1.95 2.26 -2.14 -2.05 -2.26 -2.15 0.39", "138 (Ga2Zn2) 1.87 2.32 -3.55 -3.33 -3.72 -3.55 0.96", "139 (InZn3) 1.94 2.13 -3.26 -3.09 -3.45 -3.25 0.84", "140 (GaZn2) 1.82 1.94 5.49 5.19 5.66 5.48 0.70", "141 (In3Zn) 2.15 2.39 1.43 1.28 1.57 1.42 0.52", "142 (InGaZn) 1.81 2.34 4.77 4.52 4.91 4.78 0.75", "143 (In2GaZn) 1.88 2.34 2.84 2.68 3.00 2.86 0.67", "144 (GaZn2) 1.79 1.96 4.33 3.91 4.55 4.33 0.30", "145 (InGaZn2) 1.86 2.28 -2.09 -1.96 -2.21 -2.10 0.64", "146 (In3Zn) 2.01 2.21 1.66 1.60 1.71 1.66 0.60", "147 (GaZn3) 1.85 2.03 -3.26 -3.18 -3.37 -3.28 0.62", "148 (InZn3) 1.94 2.14 3.04 2.88 3.19 3.03 0.53", "149 (In2Zn2) 1.99 2.17 2.37 2.32 2.46 2.36 0.38", "150 (InZn3) 1.99 2.18 -2.10 -1.97 -2.22 -2.09 0.80", "151 (In2Zn) 1.94 2.13 4.57 4.25 4.79 4.56 0.14", "152 (InGaZn) 1.88 2.12 -3.96 -3.74 -4.17 -3.96 0.80", "153 (GaZn2) 1.82 1.89 4.36 3.99 4.58 4.37 0.26", "154 (Zn4) 1.93 1.99 -2.55 -2.47 -2.56 -2.53 0.62", "155 (GaZn3) 1.85 2.42 2.62 2.53 2.69 2.61 0.30"], "mean_size_of_C_Q_MHz": {"all": {"r²SCAN": 3.07, "LAK": 2.89, "HSE06": 3.2, "semicore r²SCAN": 3.07}, "the 23 with 3 metals": {"r²SCAN": 4.62, "LAK": 4.28, "HSE06": 4.82, "semicore r²SCAN": 4.62}, "the 61 with 4 metals": {"r²SCAN": 2.49, "LAK": 2.37, "HSE06": 2.59, "semicore r²SCAN": 2.48}}}, "run_times": ["r²SCAN ground state, with core levels and field gradients, in VASP (156 atoms): 666 s on 16 vCPUs (AMD EPYC).", "LAK ground state, with core levels and field gradients, in VASP (156 atoms): 518 s on 16 vCPUs (Intel Xeon).", "HSE06 ground state, with core levels and field gradients, in VASP (156 atoms): 3,998 s on 16 vCPUs (Intel Xeon).", "semicore r²SCAN ground state, with core levels and field gradients, in VASP (156 atoms): 2,048 s on 16 vCPUs (Intel Xeon)."]}